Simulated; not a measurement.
{"material": "amorphous Zn₅₃Sn₃₉Ga₈ oxide", "family": "amorphous oxide semiconductors", "design": {"base": "Zn", "second": "Ga", "second_percent": 8, "third": "Sn", "third_percent": 39, "fourth": null, "fourth_percent": 0}, "nominal_atomic_percent": {"Ga": 3.29, "O": 58.85, "Sn": 16.05, "Zn": 21.81}, "method": "The learned potential PET-MAD-S 1.6 cooled 6 melts of about 101 atoms (starting temperature 3300 to 3600 K) at 72 to 80 K/ps, with its pressure corrected to DFT's, to 45% of their starting temperature, and then to 300 K in a few ps. r²SCAN+rVV10 then relaxed each glass's atoms and volume at 0 K. Springs kept the hot anions from pairing. So fast a quench leaves more disorder than a real glass has, and the composition may really crystallise or unmix. VASP then calculated the cells in r²SCAN+rVV10 at one k-point, without spin. A cell counts as relaxed if no force is over 0.15 eV/Å. A learned potential proposes how the ions follow a strain or a field, and directions in which it slides are pinned. That can leave one cell's modulus a fifth too high. The moduli are Voigt's averages, an upper bound. Neighbours are counted within 1.32 times the cation's usual distance to its three nearest anions, and their means are over the cations. The mean bond length averages each kind of bond's median. The formation energy is from the elements' crystals and molecules, whose runs had their own cutoff and k-meshes, with no correction. The electrons' responses are plain r²SCAN's. ε∞ is from our DFT code, by perturbation theory on a 3×3×3 mesh, with the cells as VASP had relaxed them. The ions' part of κ is VASP's, with Born charges from a finite field at one k-point. The spectrum is VASP's, of independent electrons on a 3×3×3 mesh, with the empty bands raised by HSE06's shift. Tauc's line is fitted where α is 30,000 to 200,000 per cm, and no gap is given where it ends well below the cells' lowest transitions. The index is at 633 nm, from our DFT code's ε∞, with that spectrum's dispersion.", "check_against_measurements": {"summary": "Against measurements on dense films and bulk glasses of oxides and oxynitrides, this method's mean error, and its root-mean-square error in a change, were: density 1% low and 5% (45 cases); Young's modulus 18% low and 21% (29 cases); index 1% high and 3% (34 cases); dielectric constant κ 3% low and 37% (76 cases); Tauc gap 13% low and 23% (31 cases, and 1 with no value). Over amorphous materials of all sorts, they were 1% high and 2% for 50 bond lengths, and 1% high and 13% for 53 coordination numbers. No formation energy or thermal conductivity was compared. Those cases had ε∞ from VASP's finite field at one k-point, so the index and κ with our DFT code's ε∞ haven't been compared with measurements.", "properties": {"density": {"bar": "met", "least_change_taken_as_resolved": "12%"}, "Young's modulus": {"bar": "missed, with an error in a change of 21% (23% among films), against a bar of 11% and 64% for predicting no change", "least_change_taken_as_resolved": "26%"}, "refractive index": {"bar": "missed, with an error in a change of 4.1% among films, against a bar of 3.5% and 19% for predicting no change", "least_change_taken_as_resolved": "7%"}, "dielectric constant κ": {"bar": "missed, with an error in a change of 37% (45% among films), against a bar of 15% and 90% for predicting no change", "least_change_taken_as_resolved": "57%"}, "mean bond length": {"bar": "missed, with an error in a change of 2.7% among films, against a bar of 2% and 22% for predicting no change", "least_change_taken_as_resolved": "4%"}, "mean coordination number": {"bar": "missed, with an error in a change of 13% (15% among films), against a bar of 10% and 69% for predicting no change", "least_change_taken_as_resolved": "17%"}}}, "density_g_per_cm3": {"mean": 6.115, "standard_error": 0.029, "cells": 6}, "youngs_modulus_gpa": {"mean": 112.061, "standard_error": 3.407, "cells": 6}, "refractive_index": {"mean": 2.111, "standard_error": 0.012, "cells": 4}, "static_dielectric_constant": {"mean": 15.958, "standard_error": 0.828, "cells": 4}, "mean_coordination": {"mean": 5.048, "standard_error": 0.042, "cells": 6}, "mean_bond_length_angstrom": {"mean": 2.026, "standard_error": 0.004, "cells": 6}, "formation_energy_ev_per_atom": {"mean": -1.696, "standard_error": 0.005, "cells": 6}, "reuss_lower_bound_on_youngs_modulus_gpa": 102.986, "neighbours": {"Ga": {"O": {"number": 4.95, "median_distance_angstrom": 1.928}}, "O": {"Ga": {"number": 0.278, "median_distance_angstrom": 1.928}, "Sn": {"number": 1.576, "median_distance_angstrom": 2.063}, "Zn": {"number": 1.677, "median_distance_angstrom": 2.007}}, "Sn": {"O": {"number": 5.784, "median_distance_angstrom": 2.063}}, "Zn": {"O": {"number": 4.523, "median_distance_angstrom": 2.007}}}, "notes_on_the_results": {"remarks": ["HSE06's highest filled and lowest empty levels at Γ, which may be a defect's, lie 2.38, 2.16, 2.30, 2.65 eV apart in the cells. It puts the six levels on each side of the gap 1.21 eV further apart, on average, than r²SCAN does.", "No Tauc gap is given, since the fitted line ends below the cells' lowest transitions.", "The cells' own indices are 2.095, 2.125, 2.136, 2.088, and those cells' mean density is 6.145 g/cm³."]}, "run_times": ["melt and quench on the learned potential PET-MAD-S 1.6, 6 runs (97 to 102 atoms): 5,207 to 7,100 s each on 4 vCPUs (Intel Xeon).", "r²SCAN response to a field in our DFT code, 4 runs (100 to 102 atoms): 28 to 34 s each on one H100."]}